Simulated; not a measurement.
{"formula": "VSb2O5", "space_group": "Pnma", "property": "infrared spectrum", "method": {"name": "r²SCAN+U (U = 1 eV on V), from the harmonic vibrations at Γ and the Born charges, with those charges from Berry phases, and with the electronic permittivity in PBEsol+U (U = 2.4 eV on V)", "program": "dft", "known_error": "In our tests of r²SCAN on 200 measured infrared and Raman lines of 41 crystals, half of the frequencies were within 1.6% and nine in ten within 7%, soft ones worst, but no intensity was compared with a measurement; none of those tests was on a magnet."}, "notes": ["By symmetry, the optical modes are 13Ag + 11B1g + 13B2g + 11B3g, seen in Raman spectra alone; 12B1u + 10B2u + 12B3u, seen in infrared spectra alone; and 11Au, seen in neither.", "Only a few kinds of bond are examined in naming a mode's motion, so it may also stretch others.", "The magnetic order has less symmetry than the atoms, and the modes are averaged over its domains, so any splitting that it causes is left out.", "The lines are at their harmonic, transverse frequencies. Stability away from Γ wasn't calculated. Intensities are areas, averaged over directions and for a mole of the formula as it's written. A relative one has the largest as 100, and is null where symmetry forbids the line. Brackets give the direction of the field that is absorbed. Only the main shares of the kinetic energy are given.", "The values leave out spin–orbit coupling.", "The remaining notes are on the crystal's structure and ground state.", "r²SCAN+U can choose the wrong magnetic order, or give one to a crystal that really has none.", "A U can give moments to a compound with one d electron that really has none, as it does the metal SrVO₃, and VO₂, whose ions really pair."], "caution": "Some of these results are doubtful; see the notes after them.", "structure": {"cell": {"a": 5.511, "b": 17.935, "c": 4.875}, "sites": [["V", "4c", 0.1723, 0.25, 0.1208], ["Sb", "8d", 0.1777, 0.5891, 0.9678], ["O", "4c", 0.1586, 0.25, 0.7936], ["O", "8d", 0.0763, 0.6787, 0.7426], ["O", "8d", 0.1342, 0.0439, 0.1604]], "relaxed_in": "r²SCAN+U (U = 1 eV on V)", "starting_structure": "a measured one from the Crystallography Open Database"}, "values": {"infrared_active_lines": 34, "strongest_line_cm-1": 423, "its_intensity_km_per_mol": 1398, "total_intensity_km_per_mol": 6488, "highest_polar_longitudinal_frequency_cm-1": 1019, "lines": [{"frequency_cm-1": 28, "symmetry": "Au", "relative_intensity": null, "raman_active": false, "kinetic_energy": "Sb 76%, O 23%"}, {"frequency_cm-1": 29, "symmetry": "B2g", "relative_intensity": null, "raman_active": true, "kinetic_energy": "Sb 55%, O 22%, V 22%"}, {"frequency_cm-1": 45, "symmetry": "B2u (∥ b)", "relative_intensity": 0, "raman_active": false, "kinetic_energy": "Sb 90%"}, {"frequency_cm-1": 51, "symmetry": "Ag", "relative_intensity": null, "raman_active": true, "kinetic_energy": "O 36%, Sb 34%, V 31%"}, {"frequency_cm-1": 55, "symmetry": "B3g", "relative_intensity": null, "raman_active": true, "kinetic_energy": "Sb 53%, O 41%"}, {"frequency_cm-1": 58, "symmetry": "B1u (∥ c)", "relative_intensity": 0, "raman_active": false, "kinetic_energy": "Sb 60%, O 23%, V 17%"}, {"frequency_cm-1": 63, "symmetry": "B1g", "relative_intensity": null, "raman_active": true, "kinetic_energy": "Sb 62%, O 22%, V 16%"}, {"frequency_cm-1": 66, "symmetry": "Au", "relative_intensity": null, "raman_active": false, "kinetic_energy": "O 58%, Sb 34%"}, {"frequency_cm-1": 84, "symmetry": "B3u (∥ a)", "relative_intensity": 2, "raman_active": false, "kinetic_energy": "O 36%, Sb 33%, V 31%"}, {"frequency_cm-1": 88, "symmetry": "B1g", "relative_intensity": null, "raman_active": true, "kinetic_energy": "Sb 82%"}, {"frequency_cm-1": 95, "symmetry": "Ag", "relative_intensity": null, "raman_active": true, "kinetic_energy": "Sb 57%, O 29%"}, {"frequency_cm-1": 102, "symmetry": "B3u (∥ a)", "relative_intensity": 0, "raman_active": false, "kinetic_energy": "Sb 69%, O 29%"}, {"frequency_cm-1": 106, "symmetry": "B3g", "relative_intensity": null, "raman_active": true, "kinetic_energy": "O 49%, Sb 46%"}, {"frequency_cm-1": 111, "symmetry": "B2g", "relative_intensity": null, "raman_active": true, "kinetic_energy": "Sb 72%, O 18%"}, {"frequency_cm-1": 127, "symmetry": "Ag", "relative_intensity": null, "raman_active": true, "kinetic_energy": "Sb 62%, O 37%"}, {"frequency_cm-1": 127, "symmetry": "Au", "relative_intensity": null, "raman_active": false, "kinetic_energy": "Sb 68%, O 30%"}, {"frequency_cm-1": 137, "symmetry": "B1g", "relative_intensity": null, "raman_active": true, "kinetic_energy": "O 52%, Sb 47%"}, {"frequency_cm-1": 139, "symmetry": "B1u (∥ c)", "relative_intensity": 2, "raman_active": false, "kinetic_energy": "Sb 53%, V 26%, O 21%"}, {"frequency_cm-1": 140, "symmetry": "B3g", "relative_intensity": null, "raman_active": true, "kinetic_energy": "Sb 83%, O 15%"}, {"frequency_cm-1": 141, "symmetry": "B2u (∥ b)", "relative_intensity": 13, "raman_active": false, "kinetic_energy": "O 57%, Sb 38%"}, {"frequency_cm-1": 146, "symmetry": "B2g", "relative_intensity": null, "raman_active": true, "kinetic_energy": "Sb 53%, V 27%, O 19%"}, {"frequency_cm-1": 151, "symmetry": "Ag", "relative_intensity": null, "raman_active": true, "kinetic_energy": "Sb 56%, O 38%"}, {"frequency_cm-1": 154, "symmetry": "B3u (∥ a)", "relative_intensity": 1, "raman_active": false, "kinetic_energy": "Sb 52%, O 46%"}, {"frequency_cm-1": 158, "symmetry": "B2u (∥ b)", "relative_intensity": 0, "raman_active": false, "kinetic_energy": "O 55%, Sb 40%"}, {"frequency_cm-1": 168, "symmetry": "Ag", "relative_intensity": null, "raman_active": true, "kinetic_energy": "O 78%"}, {"frequency_cm-1": 172, "symmetry": "B1g", "relative_intensity": null, "raman_active": true, "kinetic_energy": "O 73%, Sb 22%"}, {"frequency_cm-1": 176, "symmetry": "B1g", "relative_intensity": null, "raman_active": true, "kinetic_energy": "O 80%, Sb 19%"}, {"frequency_cm-1": 178, "symmetry": "Au", "relative_intensity": null, "raman_active": false, "kinetic_energy": "Sb 81%, O 16%"}, {"frequency_cm-1": 181, "symmetry": "B3g", "relative_intensity": null, "raman_active": true, "kinetic_energy": "Sb 79%, O 18%"}, {"frequency_cm-1": 185, "symmetry": "B1u (∥ c)", "relative_intensity": 0, "raman_active": false, "kinetic_energy": "Sb 84%"}, {"frequency_cm-1": 192, "symmetry": "B2g", "relative_intensity": null, "raman_active": true, "kinetic_energy": "Sb 86%"}, {"frequency_cm-1": 193, "symmetry": "B3u (∥ a)", "relative_intensity": 0, "raman_active": false, "kinetic_energy": "O 80%, V 19%"}, {"frequency_cm-1": 196, "symmetry": "B2u (∥ b)", "relative_intensity": 4, "raman_active": false, "kinetic_energy": "O 96%"}, {"frequency_cm-1": 217, "symmetry": "B3u (∥ a)", "relative_intensity": 0, "raman_active": false, "kinetic_energy": "V 55%, O 40%"}, {"frequency_cm-1": 219, "symmetry": "Ag", "relative_intensity": null, "raman_active": true, "kinetic_energy": "V 48%, O 30%, Sb 22%"}, {"frequency_cm-1": 229, "symmetry": "Ag", "relative_intensity": null, "raman_active": true, "kinetic_energy": "O 52%, Sb 30%, V 19%"}, {"frequency_cm-1": 241, "symmetry": "B3u (∥ a)", "relative_intensity": 0, "raman_active": false, "kinetic_energy": "O 51%, Sb 38%"}, {"frequency_cm-1": 243, "symmetry": "Au", "relative_intensity": null, "raman_active": false, "kinetic_energy": "O 93%"}, {"frequency_cm-1": 255, "symmetry": "B1g", "relative_intensity": null, "raman_active": true, "kinetic_energy": "O 57%, Sb 35%"}, {"frequency_cm-1": 256, "symmetry": "B2u (∥ b)", "relative_intensity": 0, "raman_active": false, "kinetic_energy": "O 61%, Sb 25%"}, {"frequency_cm-1": 260, "symmetry": "B1u (∥ c)", "relative_intensity": 2, "raman_active": false, "kinetic_energy": "O 83%"}, {"frequency_cm-1": 265, "symmetry": "B3g", "relative_intensity": null, "raman_active": true, "kinetic_energy": "O 94%"}, {"frequency_cm-1": 276, "symmetry": "B2g", "relative_intensity": null, "raman_active": true, "kinetic_energy": "O 87%"}, {"frequency_cm-1": 286, "symmetry": "B1u (∥ c)", "relative_intensity": 0, "raman_active": false, "kinetic_energy": "O 77%, V 21%"}, {"frequency_cm-1": 287, "symmetry": "B2g", "relative_intensity": null, "raman_active": true, "kinetic_energy": "O 78%, V 20%"}, {"frequency_cm-1": 315, "symmetry": "B3g", "relative_intensity": null, "raman_active": true, "kinetic_energy": "O 46%, V 40%"}, {"frequency_cm-1": 321, "symmetry": "Au", "relative_intensity": null, "raman_active": false, "kinetic_energy": "V 65%, O 27%"}, {"frequency_cm-1": 336, "symmetry": "B3g", "relative_intensity": null, "raman_active": true, "kinetic_energy": "O 61%, V 36%"}, {"frequency_cm-1": 342, "symmetry": "Au", "relative_intensity": null, "raman_active": false, "kinetic_energy": "O 83%"}, {"frequency_cm-1": 349, "symmetry": "Ag", "relative_intensity": null, "raman_active": true, "kinetic_energy": "O 81%"}, {"frequency_cm-1": 358, "symmetry": "B2g", "relative_intensity": null, "raman_active": true, "kinetic_energy": "O 78%, V 17%"}, {"frequency_cm-1": 360, "symmetry": "B3u (∥ a)", "relative_intensity": 5, "raman_active": false, "kinetic_energy": "O 80%"}, {"frequency_cm-1": 367, "symmetry": "B1u (∥ c)", "relative_intensity": 0, "raman_active": false, "kinetic_energy": "O 76%, V 23%"}, {"frequency_cm-1": 387, "symmetry": "B1g", "relative_intensity": null, "raman_active": true, "kinetic_energy": "O 49%, V 39%"}, {"frequency_cm-1": 397, "symmetry": "B2u (∥ b)", "relative_intensity": 16, "raman_active": false, "kinetic_energy": "O 58%, V 26%, Sb 16%"}, {"frequency_cm-1": 419, "symmetry": "Au", "relative_intensity": null, "raman_active": false, "kinetic_energy": "O 88%"}, {"frequency_cm-1": 423, "symmetry": "B2u (∥ b)", "relative_intensity": 100, "raman_active": false, "kinetic_energy": "O 77%"}, {"frequency_cm-1": 429, "symmetry": "B1u (∥ c)", "relative_intensity": 25, "raman_active": false, "kinetic_energy": "O 83%"}, {"frequency_cm-1": 433, "symmetry": "B2g", "relative_intensity": null, "raman_active": true, "kinetic_energy": "V 57%, O 38%"}, {"frequency_cm-1": 444, "symmetry": "B1u (∥ c)", "relative_intensity": 9, "raman_active": false, "kinetic_energy": "V 53%, O 43%"}, {"frequency_cm-1": 460, "symmetry": "B3g", "relative_intensity": null, "raman_active": true, "kinetic_energy": "O 89%"}, {"frequency_cm-1": 461, "symmetry": "B1g", "relative_intensity": null, "raman_active": true, "kinetic_energy": "O 91%"}, {"frequency_cm-1": 464, "symmetry": "B2u (∥ b)", "relative_intensity": 3, "raman_active": false, "kinetic_energy": "O 92%"}, {"frequency_cm-1": 472, "symmetry": "Ag", "relative_intensity": null, "raman_active": true, "kinetic_energy": "O 85%"}, {"frequency_cm-1": 475, "symmetry": "B2g", "relative_intensity": null, "raman_active": true, "kinetic_energy": "O 86%"}, {"frequency_cm-1": 483, "symmetry": "B1g", "relative_intensity": null, "raman_active": true, "kinetic_energy": "O 88%"}, {"frequency_cm-1": 512, "symmetry": "B3u (∥ a)", "relative_intensity": 76, "raman_active": false, "kinetic_energy": "O 68%, V 30%"}, {"frequency_cm-1": 521, "symmetry": "Ag", "relative_intensity": null, "raman_active": true, "kinetic_energy": "O 71%, V 28%"}, {"frequency_cm-1": 534, "symmetry": "Au", "relative_intensity": null, "raman_active": false, "kinetic_energy": "O 93%"}, {"frequency_cm-1": 535, "symmetry": "B3g", "relative_intensity": null, "raman_active": true, "kinetic_energy": "O 95%"}, {"frequency_cm-1": 541, "symmetry": "Au", "relative_intensity": null, "raman_active": false, "kinetic_energy": "O 96%"}, {"frequency_cm-1": 542, "symmetry": "B3u (∥ a)", "relative_intensity": 34, "raman_active": false, "kinetic_energy": "O 88%"}, {"frequency_cm-1": 544, "symmetry": "B3g", "relative_intensity": null, "raman_active": true, "kinetic_energy": "O 96%"}, {"frequency_cm-1": 549, "symmetry": "B2u (∥ b)", "relative_intensity": 0, "raman_active": false, "kinetic_energy": "O 93%"}, {"frequency_cm-1": 552, "symmetry": "B3u (∥ a)", "relative_intensity": 44, "raman_active": false, "kinetic_energy": "O 90%"}, {"frequency_cm-1": 585, "symmetry": "B1u (∥ c)", "relative_intensity": 5, "raman_active": false, "kinetic_energy": "O 95%"}, {"frequency_cm-1": 594, "symmetry": "B1g", "relative_intensity": null, "raman_active": true, "kinetic_energy": "O 95%"}, {"frequency_cm-1": 594, "symmetry": "Ag", "relative_intensity": null, "raman_active": true, "kinetic_energy": "O 95%"}, {"frequency_cm-1": 596, "symmetry": "B2g", "relative_intensity": null, "raman_active": true, "kinetic_energy": "O 96%"}, {"frequency_cm-1": 610, "symmetry": "B1u (∥ c)", "relative_intensity": 4, "raman_active": false, "kinetic_energy": "O 94%"}, {"frequency_cm-1": 611, "symmetry": "B2g", "relative_intensity": null, "raman_active": true, "kinetic_energy": "O 94%"}, {"frequency_cm-1": 654, "symmetry": "B2u (∥ b)", "relative_intensity": 40, "raman_active": false, "kinetic_energy": "O 80%, V 18%"}, {"frequency_cm-1": 661, "symmetry": "Au", "relative_intensity": null, "raman_active": false, "kinetic_energy": "O 94%"}, {"frequency_cm-1": 671, "symmetry": "B1u (∥ c)", "relative_intensity": 29, "raman_active": false, "kinetic_energy": "O 93%"}, {"frequency_cm-1": 687, "symmetry": "B3g", "relative_intensity": null, "raman_active": true, "kinetic_energy": "O 95%"}, {"frequency_cm-1": 690, "symmetry": "B2g", "relative_intensity": null, "raman_active": true, "kinetic_energy": "O 95%"}, {"frequency_cm-1": 703, "symmetry": "B3u (∥ a)", "relative_intensity": 0, "raman_active": false, "kinetic_energy": "O 95%"}, {"frequency_cm-1": 703, "symmetry": "Ag", "relative_intensity": null, "raman_active": true, "kinetic_energy": "O 95%"}, {"frequency_cm-1": 723, "symmetry": "B1g", "relative_intensity": null, "raman_active": true, "kinetic_energy": "O 78%, V 20%"}, {"frequency_cm-1": 985, "symmetry": "B2g", "relative_intensity": null, "raman_active": true, "kinetic_energy": "O 76%, V 24%", "motion": "stretches V–O"}, {"frequency_cm-1": 986, "symmetry": "B1u (∥ c)", "relative_intensity": 44, "raman_active": false, "kinetic_energy": "O 76%, V 24%", "motion": "stretches V–O"}, {"frequency_cm-1": 1015, "symmetry": "Ag", "relative_intensity": null, "raman_active": true, "kinetic_energy": "O 75%, V 25%", "motion": "stretches V–O"}, {"frequency_cm-1": 1015, "symmetry": "B3u (∥ a)", "relative_intensity": 0, "raman_active": false, "kinetic_energy": "O 75%, V 25%", "motion": "stretches V–O"}]}, "ground_state": {"method": "r²SCAN+U", "program": "dft", "energy_above_hull_meV_per_atom": 15, "magnetic_order": "antiferromagnetic"}, "notes_on_the_results": {"notes": ["HSE06 gave no electronic permittivity. One of its runs stopped before its end. So PBEsol stood in for HSE06, with a U of 2.4 eV on V. In our tests PBEsol+U's value was 8 to 34% above HSE06's in seven magnets, and 81% in one with a narrow gap, so it doesn't compare well with another crystal's in HSE06.", "The Born charges, as means over directions and each element's atoms, are 3.35 for V, 3.62 for Sb and −2.12 for O. A line's dipole needn't follow from the mean Born charges, since their principal values run from 2.77 to 4.42 for Sb and from −3.66 to −0.68 for O."]}, "run_times": {"this_property": ["r²SCAN+U finite-difference Γ-point phonons with their ground state (64 atoms, 18 k-points, spin-polarised): 5.2 h on 16 vCPUs (AMD EPYC).", "r²SCAN+U single point with Berry-phase polarisation, 49 runs (64 atoms, 54 k-points, spin-polarised): 10 to 24 min each on 32 vCPUs (AMD EPYC), summing to 15 h.", "HSE06 single point, unfinished (64 atoms, 12 k-points, spin-polarised): 5.0 h on 16 vCPUs (AMD EPYC).", "PBEsol+U single point, 3 runs (64 atoms, spin-polarised): from 16 s (12 k-points) to 41 s (48 k-points) on 16 vCPUs (AMD EPYC), summing to 76 s.", "PBEsol+U search for the lowest filling of the orbitals (64 atoms, 9 k-points, spin-polarised, light settings): 15 s on 16 vCPUs (AMD EPYC).", "PBEsol+U single point with band energies, 2 runs (64 atoms, 48 k-points, spin-polarised): 94 s (bands at 39 k-points) and 96 s (bands at 41 k-points) on 16 vCPUs (AMD EPYC).", "PBEsol+U single point with band energies, 2 runs (64 atoms, 48 k-points, spin-polarised): 55 s (bands at 15 k-points) and 1.7 min (bands at 55 k-points) on 16 vCPUs (AMD EPYC).", "PBEsol+U DFPT permittivity and Born charges with their ground state (64 atoms, 18 k-points, further k-points of its own for the field's response, spin-polarised): 4.9 min on 16 vCPUs (AMD EPYC).", "Together these used 658 vCPU-hours."]}}